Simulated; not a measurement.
{"title": "On amorphous Al₂O₃ with 7.2 F per nm², one Al atom takes 2 Me₂amd in exchange for the surface's halide", "sort": "ligand exchange", "process": "A model of a step in thermal atomic layer etching. Materials and reagents are varied systematically, so this pair needn't be a known or workable etch.", "surface": "amorphous Al₂O₃ with 7.2 F per nm². The reacting atom is one of the top Al atoms, chosen for its bonds to F. It starts with 2 O and 2 F as neighbours, of which 1 F is terminal.", "notation": "Each energy is that of its equation's right side less the left, so it's negative where energy is released. What isn't in square brackets is a gas. Me₂amd is N,N'-dimethylacetamidinate.", "series": [{"series": "On fluorides and fluorinated surfaces, a metal atom takes 2 Me₂amd in exchange for the surface's halide", "what_changes": "the surface", "here": "amorphous Al₂O₃ with 7.2 F per nm²"}, {"series": "On surfaces of Al₂O₃ that end in a halide, a metal atom takes 2 Me₂amd in exchange for the surface's halide", "what_changes": "the face or the site", "here": "amorphous Al₂O₃ with 7.2 F per nm²"}, {"series": "On amorphous Al₂O₃ with 7.2 F per nm², one Al atom takes 2 of an anionic ligand in exchange for the surface's halide", "what_changes": "the ligand", "here": "Me₂amd"}, {"series": "On amorphous Al₂O₃ with 7.2 F per nm², one Al atom takes one Me₂amd after another", "what_changes": "their number", "here": 2}], "method": {"slab": "The slab was cut from a glass that the learned potential PET-MAD-S 1.6 quenched from the melt, and that r²SCAN+rVV10 relaxed to zero stress. Its lower part is held, and carries three split water molecules. That potential placed the water, and annealed the slab, and r²SCAN+rVV10 then chose among several forms. The top's F atoms took the places of the hydroxyls from four split water molecules. A search with that potential then led to a lower form of its top, which DFT confirmed and relaxed. For this record DFT relaxed all but the 52 held atoms of the slab's 103 (Al₃₆H₆O₅₃F₈), in a periodic cell of 10.36 by 10.70 Å at 90° (1.11 nm²) that is 30 Å high.", "dft": "Plane-wave PAW DFT in our DFT code, with a cutoff of 570 eV (around which the plane waves fade out), the Γ point alone, Gaussian smearing of 0.02 eV and a dipole correction. Each gas is one molecule in a box, at the same cutoff. Structures were converged on r²SCAN+rVV10's own forces, to 0.03 eV/Å unless a doubt says otherwise, by our optimiser, in which a learned potential only chooses the next point. Each energy is then a single point with a search for lower electronic states, magnetic ones included. The values in HSE06-D3(BJ), rev-vdW-DF2, RPBE and ωB97M-V are such single points on r²SCAN+rVV10's structures, and not those methods' own minima or saddles. RPBE has no dispersion term, so can put a state that dispersion binds, as it does a large adsorbed molecule, far too high.", "search": "Each changed surface was searched with the potential PET-MAD-S 1.6, learned from r²SCAN without spin, with D3(BJ) added, in 144 to 576 relaxations from random starts, short hot dynamics, ligands placed anew and hops of anions. Only forms in which every ligand is whole and bonded to the reacting atom, and no other metal atom has moved by over 1.6 Å, were counted. Those counts include a deeper search, from new starts and with more moves of anions, for the surface with 2 Me₂amd on its Al atom and 2 F fewer and the surface without its Al atom and 3 F. More starts were then made from these states' forms and their relatives' (with other ligands, or more or fewer, on this slab or a like one), and most were first relaxed and ranked with a second learned potential. Such a start led DFT to the given form of [the surface with 1 Me₂amd on its Al atom and 1 F fewer] and [the surface with 2 Me₂amd on its Al atom and 2 F fewer]. This record's counts and times leave out that ranking, and the starts that weren't kept. Molecules' shapes and spins were searched with the learned potential OrbMol-v2. DFT relaxed the lowest one or few of each, and its own lowest is given. A lower form may exist."}, "known_errors": ["This sort missed our check against the temperatures at which chlorosilanes and TiCl₄ begin to etch fluoride powders, which tests only an order. Over 17 cases, the energy of an atom's whole removal from one flat face in r²SCAN+rVV10 put 28 of 38 like pairs (74%) in the measured order, where the mark was 75% and chance gives 50%. Those cases rest on seven slabs, and no other ligand or sort of surface was tested.", "A search with twice the effort and another seed led DFT to a form of one of the changed surfaces over 0.1 eV lower in 11 of 46 repeated cases (by up to 1.33 eV). Those repeats were made without any deeper search. On halides, slabs with 1.5 to 2.1 times the atoms changed 12 cases' energies by 0.076 eV on average (2.1% of their mean size), and by at most 0.22. VASP, on the same structures and where it found the same total moments, changed 26 cases' energies by 0.035 eV on average (1.3% of their mean size), and by at most 0.18. A finer k-mesh changed 24 cases' energies by 0.007 eV on average (0.2% of their mean size), and by at most 0.08.", "With two or more ligands on the atom, one search alone can miss a far lower form. ", "Molecules and crystals passed our check of the changes between like cases, against measured or tabulated enthalpies, which include the vibrations that these energies lack. r²SCAN+rVV10's mean errors, with their shares of the enthalpies' mean size, were 0.17 eV (5%) for 19 sublimations of halides, 0.10 eV (9%) for 13 gaseous dimers and adducts, 0.31 eV (33%) for 9 gas reactions that each exchange two to four F for Cl (half of it from InF₃ alone) and 0.33 eV (35%) for 4 reactions that form gaseous acetylacetonates. In the first two groups its values mostly lie above the enthalpies. On r²SCAN+rVV10's structures the four shares were 4, 8, 50 and 52% in HSE06-D3(BJ); 11, 10, 39 and 46% in rev-vdW-DF2; 43, 42, 41 and 53% in RPBE; 4, 5, 35 and 24% in ωB97M-V.", "Energies are electronic ones, extrapolated to no smearing, with no zero-point, thermal or entropy terms and no spin–orbit coupling. They hold for this slab and coverage, and the slab's size wasn't varied for this case.", "These are differences between minima. No barrier was calculated, nor any decomposition of the ligands, and each gas is the one written molecule, though some would condense or form larger ones."], "doubts": ["This is one patch of 1.1 nm² of one glass, whose sites differ from each other and from other patches'.", "Some of these results are doubtful; see the notes after them."], "values": [{"quantity": "energy to take up the last ligand from its acid", "definition": "[the surface with 1 Me₂amd on its Al atom and 1 F fewer] + H(Me₂amd) → [the surface with 2 Me₂amd on its Al atom and 2 F fewer] + HF", "eV": {"r²SCAN+rVV10": 0.15, "HSE06-D3(BJ)": 0.03, "rev-vdW-DF2": 0.2, "RPBE": 1.17, "ωB97M-V": 0.05}, "agreement": "The 4 methods with dispersion agree on the sign, and span 0.17 eV, or 113% of r²SCAN+rVV10's value. RPBE, without dispersion, has the same sign as r²SCAN+rVV10."}, {"quantity": "energy for the atom to leave with its ligands", "definition": "[the surface with 2 Me₂amd on its Al atom and 2 F fewer] → [the surface without its Al atom and 3 F] + AlF(Me₂amd)₂", "eV": {"r²SCAN+rVV10": 3.88, "HSE06-D3(BJ)": 3.78, "rev-vdW-DF2": 3.38, "RPBE": 1.12, "ωB97M-V": 3.99}, "agreement": "The 4 methods with dispersion agree on the sign, and span 0.61 eV, or 16% of r²SCAN+rVV10's value. RPBE, without dispersion, has the same sign as r²SCAN+rVV10."}, {"quantity": "energy for the atom to leave as its plain halide", "definition": "[the starting surface] → [the surface without its Al atom and 3 F] + AlF₃", "eV": {"r²SCAN+rVV10": 3.32, "HSE06-D3(BJ)": 3.21, "rev-vdW-DF2": 2.76, "RPBE": 1.75, "ωB97M-V": 3.16}, "agreement": "The 4 methods with dispersion agree on the sign, and span 0.56 eV, or 17% of r²SCAN+rVV10's value. RPBE, without dispersion, has the same sign as r²SCAN+rVV10."}, {"quantity": "energy of the whole removal from this site", "definition": "[the starting surface] + 2 H(Me₂amd) → [the surface without its Al atom and 3 F] + AlF(Me₂amd)₂ + 2 HF", "eV": {"r²SCAN+rVV10": 3.52, "HSE06-D3(BJ)": 3.28, "rev-vdW-DF2": 3.01, "RPBE": 2.28, "ωB97M-V": 3.37}, "agreement": "The 4 methods with dispersion agree on the sign, and span 0.51 eV, or 14% of r²SCAN+rVV10's value. RPBE, without dispersion, has the same sign as r²SCAN+rVV10."}], "notes": ["With 1 Me₂amd, the Al atom has moved 2.7 Å from its site.", "With 2 Me₂amd, the Al atom has moved 2.9 Å from its site."], "states": {"about": "All of these are r²SCAN+rVV10's, unless a key names another method. An atom's number is its place in the cell, and a bonded neighbour is any atom within about 1.3 times the sum of the covalent radii. A slab's gap and edges are those of the whole thin slab at its k-points, surface states and underside included, so they aren't the material's own. Where a molecule has no bound empty level, its LUMO is a state of its box. The dipole is the whole cell's, and is positive where its positive end is on top. Numbers differ from state to state. Positions are those of the reacting atom, its ligands and their bonded neighbours, or of the atoms around a vacancy, with the vacuum along +z.", "each": [{"state": "the starting surface", "formula": "Al₃₆H₆O₅₃F₈", "bonded_neighbours_Å": {"Al84": "F101 1.64, F100 1.75, O86 1.78, O87 1.80"}, "bonds_that_tie_it_to_the_surface_Å": {"Al84": [1.75, 1.78, 1.8]}, "bader_charges_e": {"Al84": 2.6}, "gap_eV": {"r²SCAN+rVV10": 4.63, "HSE06-D3(BJ)": 5.66}, "band_edges_from_the_vacuum_eV": {"r²SCAN+rVV10": {"highest_filled": -8.27, "lowest_empty": -3.63}, "HSE06-D3(BJ)": {"highest_filled": -9.13, "lowest_empty": -3.47}}, "dipole_e_Å": -1.2, "positions_Å": "Al84 7.92 0.13 15.73; O86 7.71 1.89 15.75; O87 6.61 -0.63 14.77; F100 9.49 0.29 14.96; F101 8.12 -0.68 17.14"}, {"state": "the surface with 1 Me₂amd on its Al atom and 1 F fewer", "formula": "Al₃₆C₄H₁₅N₂O₅₃F₇", "other_starts_relaxed_by_dft_lie_higher_by_eV": [0.25, 0.34, 0.43, 0.49], "bonded_neighbours_Å": {"Al84": "F100 1.67, F102 1.77, O87 1.78, N103 1.87"}, "bonds_that_tie_it_to_the_surface_Å": {"Al84": [1.77, 1.78]}, "ligands'_bonds_to_metal_atoms_Å": ["Me₂amd: N103–Al84 1.87, N107–Al89 1.91"], "rise_from_its_starting_place_Å": 0.61, "bader_charges_e": {"Al84": 2.59, "N103": -1.47, "N107": -1.44, "sum over the ligands": -0.78}, "gap_eV": {"r²SCAN+rVV10": 3.75, "HSE06-D3(BJ)": 4.57}, "dipole_e_Å": -0.32}, {"state": "the surface with 2 Me₂amd on its Al atom and 2 F fewer", "formula": "Al₃₆C₈H₂₄N₄O₅₃F₆", "other_starts_relaxed_by_dft_lie_higher_by_eV": [0.67, 0.75, 0.83, 0.94], "bonded_neighbours_Å": {"Al84": "F101 1.85, N117 1.92, N121 1.97, N102 2.00, O87 1.92, O78 2.08, C119 2.37"}, "bonds_that_tie_it_to_the_surface_Å": {"Al84": [1.85, 1.92, 2.08]}, "ligands'_bonds_to_metal_atoms_Å": ["Me₂amd: N102–Al84 2.00, N106–Al89 1.88", "Me₂amd: N117–Al84 1.92, C119–Al84 2.37, N121–Al84 1.97"], "rise_from_its_starting_place_Å": 0.66, "bader_charges_e": {"Al84": 2.58, "N102": -1.4, "N106": -1.46, "N117": -1.46, "N121": -1.45, "sum over the ligands": -1.61}, "gap_eV": {"r²SCAN+rVV10": 2.79, "HSE06-D3(BJ)": 3.58}, "band_edges_from_the_vacuum_eV": {"r²SCAN+rVV10": {"highest_filled": -4.54, "lowest_empty": -1.75}, "HSE06-D3(BJ)": {"highest_filled": -5.1, "lowest_empty": -1.53}}, "dipole_e_Å": -0.03, "positions_Å": "O78 6.52 -3.45 15.00; Al84 6.05 -1.99 16.39; O87 6.41 -0.99 14.79; Al89 7.58 -5.03 15.68; F101 4.28 -2.07 15.85; N102 5.48 -3.40 17.69; C103 4.25 -3.07 18.42; C104 6.20 -4.40 18.18; C105 5.80 -5.03 19.50; N106 7.27 -4.88 17.54; C107 8.27 -5.61 18.33; H108 3.85 -2.14 18.03; H109 3.49 -3.85 18.30; H110 4.43 -2.92 19.48; H111 4.73 -5.24 19.50; H112 5.99 -4.35 20.33; H113 6.33 -5.96 19.67; H114 9.22 -5.58 17.80; H115 8.42 -5.16 19.30; H116 8.02 -6.67 18.46; N117 5.73 -0.43 17.48; C118 4.75 0.55 17.83; C119 7.00 -0.42 17.88; C120 7.58 0.61 18.80; N121 7.67 -1.44 17.36; C122 9.10 -1.57 17.52; H123 3.84 0.36 17.26; H124 4.48 0.53 18.90; H125 5.06 1.57 17.58; H126 7.96 0.13 19.71; H127 8.42 1.13 18.33; H128 6.83 1.34 19.09; H129 9.49 -0.89 18.28; H130 9.36 -2.59 17.81; H131 9.62 -1.35 16.58"}, {"state": "H(Me₂amd)", "formula": "C₄H₁₀N₂", "other_starts_relaxed_by_dft_lie_higher_by_eV": [0.05], "bonded_neighbours_Å": {"H1": "N2 1.00"}, "bader_charges_e": {"H1": 0.39, "N6": -1.24}}, {"state": "HF", "formula": "HF", "bonded_neighbours_Å": {"H1": "F2 0.92"}, "bader_charges_e": {"H1": 0.72, "F2": -0.72}}, {"state": "the surface without its Al atom and 3 F", "formula": "Al₃₅H₆O₅₃F₅", "other_starts_relaxed_by_dft_lie_higher_by_eV": [0.28, 0.71], "bonded_neighbours_Å": {"O84": "Al82 1.69, Al75 1.70", "Al82": "O74 1.68, O84 1.69, O53 1.78, O85 1.92", "Al72": "O74 1.68, O78 1.76, O70 1.80, O59 1.88", "O85": "Al60 1.76, Al51 1.79, Al82 1.92", "Al63": "O77 1.72, O52 1.79, O66 1.80, O48 1.81", "Al60": "O67 1.76, O85 1.76, O47 1.77, O48 1.79", "Al62": "O80 1.75, O67 1.79, O53 1.79, O69 1.83", "Al51": "O85 1.79, O38 1.80, O64 1.82, O59 1.85"}, "gap_eV": {"r²SCAN+rVV10": 4.07, "HSE06-D3(BJ)": 5.1}, "dipole_e_Å": -1.22, "positions_Å": "Al51 5.98 -0.50 11.75; Al60 8.16 1.92 12.06; Al62 6.11 3.45 13.72; Al63 11.06 1.40 13.57; Al72 7.09 -2.19 13.90; Al82 6.81 0.66 14.44; O84 8.17 1.27 15.23; O85 7.17 0.56 12.56"}, {"state": "AlF(Me₂amd)₂", "formula": "AlC₈H₁₈N₄F", "bonded_neighbours_Å": {"Al1": "F2 1.68, N18 1.92, N3 1.92, N22 2.00, N7 2.00, C20 2.38, C5 2.38"}, "bader_charges_e": {"Al1": 2.56, "F2": -0.9, "N3": -1.46, "N7": -1.42, "N18": -1.46, "N22": -1.43}, "homo_lumo_gap_eV": {"r²SCAN+rVV10": 4.32, "HSE06-D3(BJ)": 4.81}, "positions_Å": "Al1 9.68 10.57 9.75; F2 9.97 11.30 11.23; N3 10.69 9.03 9.24; C4 11.84 8.58 8.50; C5 9.81 8.19 9.80; C6 9.99 6.71 9.83; N7 8.81 8.86 10.33; C8 7.77 8.26 11.13; H9 12.36 9.45 8.11; H10 12.55 8.02 9.12; H11 11.58 7.95 7.64; H12 10.09 6.33 8.81; H13 9.16 6.20 10.31; H14 10.92 6.45 10.35; H15 8.17 7.69 11.98; H16 7.14 9.04 11.53; H17 7.13 7.58 10.54; N18 8.34 11.29 8.58; C19 6.96 11.18 8.19; C20 9.21 12.12 8.00; C21 8.82 13.08 6.93; N22 10.42 11.95 8.50; C23 11.54 12.78 8.16; H24 6.49 10.40 8.78; H25 6.85 10.90 7.13; H26 6.40 12.11 8.35; H27 9.67 13.67 6.58; H28 8.05 13.76 7.29; H29 8.40 12.54 6.07; H30 11.86 12.66 7.12; H31 11.36 13.84 8.34; H32 12.39 12.49 8.80"}, {"state": "AlF₃", "formula": "AlF₃", "bonded_neighbours_Å": {"Al1": "F4 1.63, F3 1.63, F2 1.63"}, "bader_charges_e": {"Al1": 2.6, "F4": -0.87}}]}, "notes_on_the_results": {"doubts": ["In the surface with 2 Me₂amd on its Al atom and 2 F fewer the ligands come within 2.9 Å of their periodic images, so its energy is that of a crowded layer."]}, "run_times": ["r²SCAN+rVV10 relaxation in our DFT code, with the learned potential PET-MAD choosing the steps, 17 runs (99 to 131 atoms): 34 to 217 s each on 16 vCPUs (AMD EPYC, AMD EPYC 9755, Intel Xeon, Intel Xeon 6975P-C).", "r²SCAN+rVV10 single point in our DFT code, with a search for lower electronic states, 17 runs (99 to 131 atoms): 38 to 114 s each on 16 vCPUs (AMD EPYC, AMD EPYC 9755, Intel Xeon).", "search for low forms with the learned potential PET-MAD and D3(BJ), 7 runs (99 to 131 atoms): 1,961 to 4,658 s each on 16 vCPUs (AMD EPYC).", "search for low forms with the learned potential PET-MAD and D3(BJ) (103 atoms): 2,153 s on 32 vCPUs (Intel Xeon).", "rev-vdW-DF2 single point in our DFT code, with a search for lower electronic states, 5 runs (99 to 131 atoms): 43 to 97 s each on 16 vCPUs (AMD EPYC, AMD EPYC 9755, Intel Xeon).", "RPBE single point in our DFT code, with a search for lower electronic states, 5 runs (99 to 131 atoms): 21 to 65 s each on 16 vCPUs (AMD EPYC, AMD EPYC 9755).", "HSE06-D3(BJ) single point in our DFT code, with a search for lower electronic states, 2 runs (99 to 103 atoms): 13 to 14 s each on one H200.", "ωB97M-V single point in our DFT code, with a search for lower electronic states, 2 runs (99 to 103 atoms): 22 to 26 s each on one H200.", "HSE06-D3(BJ) single point in our DFT code, with a search for lower electronic states, 2 runs (117 to 131 atoms): 20 to 21 s each on one H100.", "ωB97M-V single point in our DFT code, with a search for lower electronic states, 2 runs (117 to 131 atoms): 24 to 28 s each on one H100.", "search for a molecule's low forms with the learned potential OrbMol-v2, 4 runs (2 to 32 atoms): 16 to 201 s each on 8 vCPUs (AMD EPYC).", "r²SCAN+rVV10 relaxation of a molecule in our DFT code, with the learned potential OrbMol-v2 choosing the steps, 5 runs (2 to 32 atoms): 12 to 93 s each on 16 vCPUs (AMD EPYC).", "r²SCAN+rVV10 single point of a molecule in our DFT code, with a search for lower electronic states, 4 runs (2 to 16 atoms): 29 to 47 s each on 8 vCPUs (AMD EPYC).", "rev-vdW-DF2 single point of a molecule in our DFT code, with a search for lower electronic states, 3 runs (2 to 16 atoms): 18 to 47 s each on 8 vCPUs (AMD EPYC).", "RPBE single point of a molecule in our DFT code, with a search for lower electronic states, 3 runs (2 to 16 atoms): 9 to 29 s each on 8 vCPUs (AMD EPYC).", "HSE06-D3(BJ) single point of a molecule in our DFT code, with a search for lower electronic states, 2 runs (16 to 32 atoms): 27 to 95 s each on 16 vCPUs (AMD EPYC, Intel Xeon).", "ωB97M-V single point of a molecule in our DFT code, with a search for lower electronic states, 2 runs (16 to 32 atoms): 129 to 663 s each on 16 vCPUs (AMD EPYC, Intel Xeon).", "HSE06-D3(BJ) single point of a molecule in our DFT code, with a search for lower electronic states, 2 runs (2 to 4 atoms): 19 to 20 s each on 8 vCPUs (AMD EPYC).", "ωB97M-V single point of a molecule in our DFT code, with a search for lower electronic states, 2 runs (2 to 4 atoms): 63 to 66 s each on 8 vCPUs (AMD EPYC).", "r²SCAN+rVV10 single point of a molecule in our DFT code, with a search for lower electronic states (32 atoms): 78 s on 16 vCPUs (Intel Xeon).", "rev-vdW-DF2 single point of a molecule in our DFT code, with a search for lower electronic states (32 atoms): 58 s on 16 vCPUs (Intel Xeon).", "RPBE single point of a molecule in our DFT code, with a search for lower electronic states (32 atoms): 30 s on 16 vCPUs (Intel Xeon).", "HSE06-D3(BJ) single point in our DFT code, with a search for lower electronic states (99 atoms): 328 s on 16 vCPUs (Intel Xeon).", "ωB97M-V single point in our DFT code, with a search for lower electronic states (99 atoms): 531 s on 16 vCPUs (Intel Xeon)."]}